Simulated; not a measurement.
{"formula": "SrZnGa2Ge", "space_group": "Imm2", "property": "electric field gradients and quadrupole couplings", "method": {"name": "r²SCAN", "program": "dft", "known_error": "In our tests on 74 crystals, 83 quadrupole couplings of various elements lay typically 10% from the measured ones, and within 25% four times in five, though small ones can be far off."}, "notes": ["The gradients are for atoms at rest. Vzz is the tensor's principal value of largest size. A coupling is the size of eQVzz/h, for the isotope's tabulated quadrupole moment Q (Stone, IAEA, INDC(NDS)-0833, 2021). A site's number counts its element's sites in the structure's order."], "caution": "Some of these results are doubtful; see the notes after them.", "structure": {"cell": {"a": 4.461, "b": 4.392, "c": 10.545}, "sites": [["Sr", "2a", 0, 0, 0], ["Zn", "2b", 0, 0.5, 0.2483], ["Ga", "2a", 0, 0, 0.6242], ["Ga", "2b", 0, 0.5, 0.7511], ["Ge", "2a", 0, 0, 0.3859]], "relaxed_in": "r²SCAN", "starting_structure": "a calculated one from the Alexandria database"}, "values": {"sites": {"Sr": {"Vzz_1e21_V_per_m2": 2.11, "asymmetry": 0.33, "isotope": "87Sr", "quadrupole_coupling_size_MHz": 15.6, "highest_NQR_line_MHz": 2.57}, "Zn": {"Vzz_1e21_V_per_m2": -3.03, "asymmetry": 0.46, "isotope": "67Zn", "quadrupole_coupling_size_MHz": 8.93, "highest_NQR_line_MHz": 2.58}, "Ga1": {"Vzz_1e21_V_per_m2": -2.56, "asymmetry": 0.41, "Vzz_axis": "along a", "isotope": "69Ga", "quadrupole_coupling_size_MHz": 10.6, "highest_NQR_line_MHz": 5.44}, "Ga2": {"Vzz_1e21_V_per_m2": 5.35, "asymmetry": 0.88, "Vzz_axis": "along a", "isotope": "69Ga", "quadrupole_coupling_size_MHz": 22.1, "highest_NQR_line_MHz": 12.4}, "Ge": {"Vzz_1e21_V_per_m2": -4.91, "asymmetry": 0.49, "isotope": "73Ge", "quadrupole_coupling_size_MHz": 23.3, "highest_NQR_line_MHz": 3.8}}}, "ground_state": {"method": "r²SCAN", "program": "dft", "energy_above_hull_meV_per_atom": 22, "magnetic_order": "none"}, "notes_on_the_results": {"notes": ["By Löwdin's projections, Ga1's p orbital along the axis of Vzz holds 1.03 electrons, and the two across it 0.76 each on average; Ga2's p orbital along the axis of Vzz holds 0.66 electrons, and the two across it 0.76 each on average. These counts move charge from anions to cations, so they compare only between sites with like neighbours, and to about 0.03 electron. In our tests such counts followed large changes of a gradient, but not always those of about 10%.", "At Sr, Zn and Ge, a coarser mesh of k-points may change the gradient by up to a quarter, or by 0.04 × 10²¹ V/m² where it is small.", "Where the asymmetry is near 1, Vzz's sign and axis say little."]}, "run_times": {"this_property": ["r²SCAN single point with electric field gradients (5 atoms, 3,840 k-points): 21 s on 16 vCPUs (AMD EPYC).", "r²SCAN single point with electric field gradients (5 atoms, 2,000 k-points): 50 s on 4 vCPUs (AMD EPYC).", "r²SCAN single point (5 atoms, 864 k-points): 28 s on 4 vCPUs (AMD EPYC).", "Together these used 11 vCPU-minutes."]}}